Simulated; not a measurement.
{"formula": "RbAgTe", "space_group": "Pmma", "property": "band gap", "method": {"name": "HSE06, without phonons or spin–orbit coupling, but for the values that name the coupling", "program": "dft", "known_error": "In our tests on 80 compounds of Cu or Ag, HSE06 missed the measured gap by 0.35 eV on average, and was usually too narrow."}, "notes": ["The change that spin–orbit coupling makes to the gap is from HSE06 made self-consistent with it."], "caution": "The crystal's structure or ground state is in some doubt; see the notes after the results.", "structure": {"cell": {"a": 5.733, "b": 4.947, "c": 7.642}, "sites": [["Rb", "2e", 0.25, 0, 0.3156], ["Ag", "2b", 0, 0.5, 0], ["Te", "2f", 0.25, 0.5, 0.708]], "relaxed_in": "r²SCAN+rVV10", "starting_structure": "a calculated one, made by putting other elements into a structure from the Materials Project or the Crystallography Open Database and relaxing it with the learned potential PET-OMat"}, "values": {"band_gap_eV": 1.93, "gap_type": "direct", "valence_top_at": "Γ", "conduction_bottom_at": "Γ", "least_direct_gap_eV": 1.93, "band_gap_with_spin_orbit_eV": 1.88, "least_direct_gap_with_spin_orbit_eV": 1.88}, "ground_state": {"method": "r²SCAN+rVV10", "program": "dft", "energy_above_hull_meV_per_atom": 66, "band_gap_eV": 1.55, "band_gap_with_spin_orbit_eV": 1.51, "magnetic_order": "none"}, "notes_on_the_results": {"notes": ["The remaining notes are on the crystal's structure and ground state.", "The crystal lies 66 meV per atom above another structure of this formula, one from OQMD in space group P6_3/mmc."]}, "run_times": {"this_property": ["HSE06 single point with band energies (6 atoms, 54 k-points, bands at 2 k-points): 20 s on 16 vCPUs (Intel Xeon).", "HSE06 single point (6 atoms, 24 k-points): 10 s on 16 vCPUs (Intel Xeon).", "HSE06+SOC single point (6 atoms, 24 k-points): 49 s on 16 vCPUs (Intel Xeon).", "Together these used 21 vCPU-minutes."]}}